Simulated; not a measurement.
{"formula": "Ta3W", "space_group": "P4/mmm", "property": "electron–phonon coupling and superconductivity", "method": {"name": "Harmonic phonons and their coupling to the electrons by linear response in PBEsol, with spin–orbit coupling, and then the isotropic Eliashberg equations, with an assumed μ* of 0.13, the conventional value (arXiv:cond-mat/9604124), which we take at the phonons' root mean square energy", "program": "dft", "known_error": "In our tests on 11 heavy superconductors it gave 0.4 to 3.4 times the measured transition temperatures, and typically 0.8 times."}, "notes": ["The mesh of phonons stands for a supercell 11 Å wide. The electrons' smearing of 0.4 eV, with which the phonons were calculated, can hide a weak charge-density wave. For the sums over the Fermi surface, the phonons and their coupling were interpolated onto a much denser mesh.", "Our own script gets the gap at 0 K, which is Δ and not 2Δ, from the isotropic transition by Mitrović's fit, the coherence length from that gap, and the penetration depth from λ and the plasma energy, as means over directions for a crystal without defects.", "It's in PBEsol since we don't run r²SCAN's linear response with spin–orbit coupling."], "caution": "Some of these results are doubtful; see the notes after them.", "values": {"electron_phonon_coupling_lambda": 0.64, "lambda_by_the_element_that_moves": {"Ta": 0.49, "W": 0.16}, "three_lowest_branches_share_of_lambda_percent": 37, "most_strongly_coupled_share_of_the_zone_that_gives_half_of_lambda_percent": 44, "superconducting_temperature_K": 3.0, "superconducting_temperature_at_other_mu_star_K": {"0.10": 4.3, "0.16": 2.0}, "superconducting_temperature_anisotropic_K": 3.2, "superconducting_temperature_by_mcmillans_formula_K": 3.3, "superconducting_temperature_by_allen_and_dynes_formula_K": 3.4, "superconducting_gap_meV": 0.46, "gap_spread_percent": 35, "london_penetration_depth_nm": 31, "coherence_length_nm": 170, "sommerfeld_coefficient_with_phonon_enhancement_mJ_per_K2_per_mol_of_formula_units": 17, "states_of_both_spins_at_fermi_level_per_eV_per_atom": 1.07, "plasma_energy_eV": 8.1, "root_mean_square_fermi_speed_1e6_m_per_s": 0.63, "coupling_weighted_logarithmic_mean_phonon_energy_meV": 14, "coupling_weighted_root_mean_square_phonon_energy_meV": 16, "lambda_times_mean_square_phonon_energy_meV2": 160, "phonon_energy_below_which_half_of_lambda_lies_meV": 15, "highest_phonon_energy_meV": 23}, "structure": {"cell": {"a": 4.615, "c": 3.265}, "sites": [["Ta", "1a", 0, 0, 0], ["Ta", "2e", 0, 0.5, 0.5], ["W", "1c", 0.5, 0.5, 0]], "relaxed_in": "r²SCAN", "starting_structure": "a calculated one from the Alexandria database"}, "ground_state": {"method": "r²SCAN", "program": "dft", "energy_above_hull_meV_per_atom": 28, "magnetic_order": "none"}, "notes_on_the_results": {"notes": ["The values aren't for the structure given, but for the one to which it relaxes again in PBEsol without spin–orbit coupling, where its volume is 1.9% smaller.", "The anisotropic transition temperature is from equations that let the gap vary over the Fermi surface, and follow the density of states away from the Fermi level. At a quarter of that temperature, the middle 90% of the states at the Fermi level have gaps of 0.38 to 0.55 meV, a spread of 35% of their mean.", "With an eighth of the points on the mesh for the Fermi surface, λ comes out within 1%, and the transition within 0.1 K. The full mesh's density of states is within 3% of the converged one. The phonons' own mesh wasn't refined.", "The remaining notes are on the crystal's structure and ground state.", "The crystal lies 28 meV per atom above another structure of this formula, one from Alexandria in space group Immm."]}, "run_times": {"this_property": ["PBEsol single point (4 atoms, 175 k-points): 3 s on 4 vCPUs (AMD EPYC).", "PBEsol relaxation, 2 runs (4 atoms): 5 s (512 k-points, 4 steps) and 18 s (3,000 k-points, 6 steps) on 4 vCPUs (AMD EPYC).", "PBEsol+SOC DFPT electron–phonon coupling with its ground state, Boltzmann resistivity and Eliashberg equations (4 atoms, 432 k-points, 16-point q-mesh, 8,192-point fine k- and q-mesh): 8.2 min on 60 vCPUs (AMD EPYC).", "Together these used 8.2 vCPU-hours."]}}